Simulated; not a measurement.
{"formula": "MgFeV(P2O7)2", "space_group": "P1", "property": "magnetic ground state among collinear orders", "method": {"name": "r²SCAN+U (U = 2.5 eV on Fe and 1 eV on V)", "program": "dft", "known_error": "On oxides and halides with a U in our tests, it told rightly whether a magnet has a net moment or is an antiferromagnet in 158 of 184, missed measured ordered moments by 0.3 μB on average, and gave an order to 10 of 11 that really have none. Its competing phases and elements may have used any of our builds. Put on one zero, their energies agreed within 0.13 meV per atom in nine of ten, but about one magnetic run in fifty ended in another state."}, "notes": ["The moments are spins alone, and a site's is that within a sphere whose radius is about 0.4 of its atom's shortest bond.", "A label such as O2 counts that element's sites, in the structure's order.", "In our tests on oxides, the gap in r²SCAN with a U missed measured ones by 0.5 eV on average, and was about as often too wide as too narrow."], "caution": "Some of these results are doubtful; see the notes after them.", "structure": {"cell": {"a": 5.016, "b": 6.961, "c": 8.034, "alpha": 90.27, "beta": 90.23, "gamma": 106.42}, "sites": [["Mg", "1a", 0.0023, 0.0039, -0.0038], ["Fe", "1a", 0.8983, 0.6511, 0.671], ["V", "1a", 0.5144, 0.2258, 0.2016], ["P", "1a", 0.0956, 0.4466, 0.0059], ["P", "1a", 0.3194, 0.432, 0.5031], ["P", "1a", 0.4614, 0.8355, 0.9336], ["P", "1a", 0.9383, 0.0409, 0.4121], ["O", "1a", 0.1075, 0.0307, 0.2523], ["O", "1a", 0.1399, 0.5727, 0.5161], ["O", "1a", 0.1315, 0.2056, 0.533], ["O", "1a", 0.2308, 0.8799, 0.8328], ["O", "1a", 0.2533, 0.285, 0.0072], ["O", "1a", 0.3226, 0.6548, 0.0543], ["O", "1a", 0.4379, 0.4367, 0.3295], ["O", "1a", 0.5407, 0.4636, 0.6372], ["O", "1a", 0.6016, 0.0153, 0.0465], ["O", "1a", 0.6794, 0.1067, 0.3749], ["O", "1a", 0.7081, 0.7941, 0.8488], ["O", "1a", 0.8757, 0.4142, 0.1378], ["O", "1a", 0.8662, 0.8522, 0.5121], ["O", "1a", 0.9909, 0.4668, 0.8333]], "relaxed_in": "r²SCAN+U (U = 2.5 eV on Fe and 1 eV on V)", "starting_structure": "a calculated one from the Materials Project"}, "values": {"magnetic_order": "antiferromagnetic", "kind_of_order_is_decided_in_this_method": true, "net_moment_μB_per_formula_unit": 0.0, "site_moments_μB": {"Fe": [4.0, -4.0], "V": [1.51, -1.51], "O2": [0.09, -0.09], "O8": [0.1, -0.1], "O11": [0.03, -0.03], "O13": [0.07, -0.07], "O14": [0.06, -0.06]}, "list_of_orders": [{"order": "the ground state's order (spins opposed in all of the Fe–V pairs at 4.83 Å, all of the Fe–Fe pairs at 5.02 Å, all of the Fe–V pairs at 5.25 Å and all at 5.75 Å)", "energy_meV_per_magnetic_atom": -3.2}, {"order": "spins opposed in none of the Fe–V pairs at 4.83 Å, all of the Fe–Fe pairs at 5.02 Å, all of the Fe–V pairs at 5.25 Å and all at 5.75 Å", "energy_meV_per_magnetic_atom": -2.7}, {"order": "spins opposed in none of the Fe–V pairs at 4.83 Å, all of the Fe–Fe pairs at 5.02 Å, all of the Fe–V pairs at 5.25 Å and none at 5.75 Å", "energy_meV_per_magnetic_atom": -2.6}, {"order": "Fe opposed to V (spins opposed in all of the Fe–V pairs at 4.83 Å, none of the Fe–Fe pairs at 5.02 Å, all of the Fe–V pairs at 5.25 Å and all at 5.75 Å)", "energy_meV_per_magnetic_atom": -1.8}, {"order": "parallel spins", "energy_meV_per_magnetic_atom": 0}]}, "ground_state": {"method": "r²SCAN+U", "program": "dft", "energy_above_hull_meV_per_atom": 60}, "notes_on_the_results": {"notes": ["By their coarse meshes of k-points, the list's energies can be several meV off.", "Spins are opposed in all of the Fe–V pairs at 4.83 Å and in all of the Fe–Fe pairs at 5.02 Å. The spins form alternating (−1 1 2) layers, 3.0 Å apart.", "This is the lowest state found from 17 collinear starts. The list's distances and energies, per Fe or V atom, are from rougher runs with fewer k-points, on the structure relaxed from parallel spins. With the full k-points, and relaxed only where that promised a gain, this state lies 3.3 meV per Fe or V atom below parallel spins. Relaxing this order promised next to no gain, so its structure is the one to which the parallel start relaxed. The list leaves out further states, from −2.3 up.", "The electrons with a U may settle in several states, and this is the lowest that a search found in this cell."]}}